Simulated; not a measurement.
{"subject": "A step of wet etching: the Si–Si bond of SiH(GeH₃)₂–SiH₃, attacked in water by water, with 3 further water molecules", "context": "The cluster is a free molecule that stands for one site of SiGe, with no lattice to hold it. The etchant is met in rinses and every aqueous bath. Clusters and etchants are crossed systematically, so this needn't be a workable etch, and one step's rate isn't a film's etch rate.", "cluster_smiles": "[GeH3][SiH:1]([GeH3])[SiH3:2]", "etchant_smiles": "[OH2:3]", "numbered_atoms": "1 is the centre, 2 leaves it, and 3 or an atom like it attacks. Protons on N, O, S and halogens are free to move, so the names are of the starting forms.", "total_charge": 0, "method": {"search": "A learned potential (OrbMol-v2), with a correction for the solvent that we fitted to DFT, searched at random for the complexes, intermediates and saddles, with protons passing directly or by way of the other molecules. It kept only paths on which the named etchant breaks the named bond, though a water may bind the centre too, and which leave the cluster's other bonds whole. So an attack by another of the molecules, on another bond or on a capping group may be faster. Most of that search ran on a quicker network that we taught to copy the potential, which then refined the lowest. All structures are closed shells, so no path by way of radicals, or of the solid's own electrons and holes, was searched.", "structures_and_vibrations": "B3LYP-D4 in PySCF, in a C-PCM continuum of water with SMD's radii (but at least 2 Å for metals), then converged the lowest candidates, followed each saddle downhill to both its ends by relaxations in short steps, and gave the vibrations, by differences of its forces. Its basis is def2-SVP on H to F, and def2-TZVP on heavier atoms without the main groups' f functions, with diffuse functions on N, chalcogens and halogens. Every structure, vibration and energy here is from DFT or beyond. ", "energies": "Final energies are single points by PySCF, in the def2-TZVPD basis with density fitting, in SMD's continuum of water at 25 °C, with SMD18's radii for Br and I and at least 2 Å for each metal. Elements past Kr have def2's scalar-relativistic core potentials, and there is no other relativity, no spin–orbit coupling and no counterpoise correction. The second continuum is C-PCM, with 1.2 times the van der Waals radii (1.32 Å for H, and at least 2.4 Å for metals) and no surface tensions. The values in a vacuum are on the same structures. There most ions with two or more negative charges don't bind their last electrons, which only the basis holds in. CCSD(T) is a composite estimate of its basis limit in a vacuum, with ωB97M-V's solvation energy added: Hartree–Fock in quadruple zeta, MP2's correlation extrapolated from triple and quadruple zeta (both by PySCF), and Psi4's DLPNO-CCSD(T) less its local MP2 in triple zeta, with its normal cut-offs, but for a tight one on pairs and looser ones on triples. The bases are jun-cc-pV(n+d)Z for H, B to F and Al to Cl, cc-pwCVnZ for the d block, and aug-cc-pwCVnZ less its highest diffuse shell for the heavier p block, with core potentials from Cu on. The d block's outer cores and the heavier p block's d shells are correlated, and other cores are frozen. On 14 small reactions of ours, the local approximation was 0.014 eV (0.6% of their mean size) from canonical CCSD(T) on average, and at most 0.04 eV (3%), and bound every complex a little too weakly.", "charges_and_bond_orders": "Charges, Wiberg's bond orders (both in intrinsic atomic orbitals) and frontier levels are ωB97M-V's in SMD. Atoms are numbered by their lines in that point's own structure, and angles are in degrees.", "free_energies": "A free energy adds to each method's energy the zero-point and thermal terms of a rigid rotor and harmonic oscillator, with Grimme's free-rotor entropy for soft modes, at 1 mol/L. Each state is the lowest arrangement that was found for it, with no symmetry number or entropy of conformers, so values are for one bond. Changes of conformer and of hydrogen bonds, the moves of protons away from an intermediate's centre or within the reactants' and products' complexes, and a metal's uptake of water are all taken to be fast.", "barriers_and_rates": "The barrier is the largest rise in free energy along the path, from the separate reactants, their complex, or any intermediate that is reached before that rise's top. B3LYP-D4, with estimated thermal terms, judges which minima off the path are so reached. But where such a minimum seemed deep enough to raise the barrier, and its way in lay within about 30 kJ/mol of that top, ωB97M-V at 25 °C settles it for all methods. Every method's barrier is along the path that is lowest by ωB97M-V, which needn't be its own lowest. Rates are Eyring's, with no tunnelling or recrossing. The continuum is that of pure water at 25 °C at every temperature, which is a rough stand-in for a hot or concentrated bath, and its own entropy is counted in the energy. Bringing molecules together costs a gas's entropy here, so a barrier from the separate reactants probably grows too fast with temperature, by roughly 15 kJ/mol in 100 K, and these rates give no reliable activation energy."}, "known_errors": "These calculations missed their check against measurements, in every method. On 31 measured rates of molecules in water, ωB97M-V's barriers are 13 kJ/mol (17%) off on average, which is over a hundredfold in rate. It orders 49 of 53 clearly different pairs of molecules' rates rightly, but its differences are about as far off as the measured ones are large. Against 19 etch rates of Si, Ge and their compounds, each taken as one site's barrier, it's 27 kJ/mol (30%) off, and orders only 16 of 21 clear pairs rightly, so it doesn't predict selectivities. Its 22 activation energies are 30 kJ/mol (51%) too low on average. No molecule tested an oxidation, fluoride's attack on Si, or any bond of Si or Ge but Si–O, and nothing tested HfO₂, ZrO₂, a low-k film or any III–V compound but AlN. For Si–Si and Si–H bonds, ωB97M-V's barriers are 4 kJ/mol (5%) off on average against five etch rates of silicon, in baths with no oxidant. In our own tests, three new searches in place of the one, with an earlier and less thorough way of following them up, moved 102 barriers by 4 kJ/mol (6%) on average, 13 of them by over 10, and by at most 26. Converging and vibrating the structures again in a triple-zeta basis on every atom moved 21 smaller cases' barriers by 1.2 kJ/mol (1.4%) on average, and by at most 4. The forces leave out the grid's response. Adding it, on a finer grid, moved 34 structures' free energies by 0.3 kJ/mol on average (0.4% of a typical barrier), and by at most 3.", "separate_reactants": {"about": "The zero of every level is the cluster alone at 1 mol/L, and the etchant together with its waters at 13.8 mol/L, which is pure water's 55.3 shared among such clusters, each in the continuum.", "cluster": {"centre": "Si2", "centre's_charge": 0.09, "centre's_neighbours": [{"atoms": "Si2–Si1", "group": "SiH₃, which leaves", "length_ang": 2.343, "bond_order": 1.0, "charge": 0.41}, {"atoms": "Si2–Ge3", "group": "GeH₃", "length_ang": 2.392, "bond_order": 0.99, "charge": 0.25, "angle_from_the_leaving_atom": 110}, {"atoms": "Si2–Ge4", "group": "GeH₃", "length_ang": 2.392, "bond_order": 0.99, "charge": 0.25, "angle_from_the_leaving_atom": 110}, {"atoms": "Si2–H8", "group": "H", "length_ang": 1.49, "bond_order": 0.96, "charge": -0.1, "angle_from_the_leaving_atom": 109}], "highest_filled_eV": -9.526, "lowest_empty_eV": 1.182}, "etchant_with_its_waters": {"molecules": "4 H₂O", "highest_filled_eV": -11.552}}, "mechanism": "direct: no adduct of the new group was found to lie on the path", "lowest_path_found": [{"point": "the reactants' complex", "molecules": "Ge₂Si₂H₁₀ + 4 H₂O", "free_energy_at_25_C_kJ_per_mol": {"ωB97M-V": 19.9, "PBE0-D3(BJ)": 19.1, "r²SCAN-D4": 19.9, "LC-ωPBE-D3(BJ)": 18.7, "ωB97M-V in C-PCM": 31.3}, "energy_without_thermal_terms_by_ωB97M-V_kJ_per_mol": -23.3, "centre": "Si2", "centre's_charge": 0.08, "centre's_neighbours": [{"atoms": "Si2–Si4", "group": "SiH₃, which leaves", "length_ang": 2.343, "bond_order": 1.0, "charge": 0.42}, {"atoms": "Si2–Ge1", "group": "GeH₃", "length_ang": 2.391, "bond_order": 0.99, "charge": 0.24, "angle_from_the_leaving_atom": 110}, {"atoms": "Si2–Ge3", "group": "GeH₃", "length_ang": 2.394, "bond_order": 0.99, "charge": 0.24, "angle_from_the_leaving_atom": 110}, {"atoms": "Si2–H12", "group": "H", "length_ang": 1.486, "bond_order": 0.96, "charge": -0.1, "angle_from_the_leaving_atom": 109}]}, {"point": "saddle 1", "what": "Between the two ends of its descents, Si2–O5 forms, Si2–Si4 breaks and H20 moves from O5 to O7.", "unstable_mode_per_cm": "118i", "that_mode_mostly_changes": ["Si2–Si4"], "free_energy_at_25_C_kJ_per_mol": {"ωB97M-V": 148.3, "PBE0-D3(BJ)": 144.0, "r²SCAN-D4": 144.0, "LC-ωPBE-D3(BJ)": 161.0, "ωB97M-V in C-PCM": 159.9}, "energy_without_thermal_terms_by_ωB97M-V_kJ_per_mol": 107.2, "centre": "Si2", "centre's_charge": 0.65, "centre's_neighbours": [{"atoms": "Si2–Si4", "group": "SiH₃, which leaves", "length_ang": 3.073, "bond_order": 0.29, "charge": -0.18}, {"atoms": "Si2–Ge1", "group": "GeH₃", "length_ang": 2.388, "bond_order": 0.96, "charge": 0.2, "angle_from_the_leaving_atom": 82}, {"atoms": "Si2–Ge3", "group": "GeH₃", "length_ang": 2.387, "bond_order": 0.95, "charge": 0.19, "angle_from_the_leaving_atom": 80}, {"atoms": "Si2–O5", "group": "OH", "length_ang": 1.714, "bond_order": 0.66, "charge": -0.84, "hydrogen_bonds_accepted": 1, "angle_from_the_leaving_atom": 80}, {"atoms": "Si2–H12", "group": "H", "length_ang": 1.514, "bond_order": 0.81, "charge": -0.21, "angle_from_the_leaving_atom": 173}], "other_changing_bonds": [{"atoms": "O5–H20", "length_ang": 1.539, "bond_order": 0.18}, {"atoms": "O7–H20", "length_ang": 1.027, "bond_order": 0.65}]}, {"point": "intermediate 1", "what": "an intermediate with the bond broken and a new group on the centre", "molecules": "Ge₂SiH₈O + SiH₃⁻ + H₃O⁺ + 2 H₂O", "free_energy_at_25_C_kJ_per_mol": {"ωB97M-V": 130.8, "PBE0-D3(BJ)": 127.8, "r²SCAN-D4": 123.4, "LC-ωPBE-D3(BJ)": 143.8, "ωB97M-V in C-PCM": 148.2}, "energy_without_thermal_terms_by_ωB97M-V_kJ_per_mol": 91.4, "centre": "Si2", "centre's_charge": 0.73, "centre's_neighbours": [{"atoms": "Si2–Si4", "group": "SiH₃, which leaves", "length_ang": 4.047, "bond_order": 0, "charge": -0.21}, {"atoms": "Si2–Ge1", "group": "GeH₃", "length_ang": 2.396, "bond_order": 0.95, "charge": 0.17, "angle_from_the_leaving_atom": 84}, {"atoms": "Si2–Ge3", "group": "GeH₃", "length_ang": 2.388, "bond_order": 0.97, "charge": 0.23, "angle_from_the_leaving_atom": 156}, {"atoms": "Si2–O7", "group": "OH", "length_ang": 1.678, "bond_order": 0.73, "charge": -0.88, "hydrogen_bonds_accepted": 1, "angle_from_the_leaving_atom": 48}, {"atoms": "Si2–H12", "group": "H", "length_ang": 1.489, "bond_order": 0.92, "charge": -0.14, "angle_from_the_leaving_atom": 81}]}, {"point": "saddle 2", "what": "Between the two ends of its descents, H23 moves from O7 to Si4, H24 moves from O8 to O7 and H26 moves from O5 to O8.", "unstable_mode_per_cm": "480i", "that_mode_mostly_changes": ["O8–H26", "O5–H26"], "free_energy_at_25_C_kJ_per_mol": {"ωB97M-V": 127.8, "PBE0-D3(BJ)": 123.0, "r²SCAN-D4": 116.4, "LC-ωPBE-D3(BJ)": 137.9, "ωB97M-V in C-PCM": 145.8}, "energy_without_thermal_terms_by_ωB97M-V_kJ_per_mol": 95.5, "note": "By ωB97M-V, with the thermal terms, it lies under a neighbouring minimum, and so is no barrier from that side.", "centre": "Si2", "centre's_charge": 0.74, "centre's_neighbours": [{"atoms": "Si2–Si4", "group": "SiH₃, which leaves", "length_ang": 4.153, "bond_order": 0, "charge": -0.21}, {"atoms": "Si2–Ge1", "group": "GeH₃", "length_ang": 2.395, "bond_order": 0.96, "charge": 0.18, "angle_from_the_leaving_atom": 122}, {"atoms": "Si2–Ge3", "group": "GeH₃", "length_ang": 2.395, "bond_order": 0.96, "charge": 0.18, "angle_from_the_leaving_atom": 68}, {"atoms": "Si2–O7", "group": "OH", "length_ang": 1.67, "bond_order": 0.74, "charge": -0.89, "hydrogen_bonds_accepted": 1, "angle_from_the_leaving_atom": 44}, {"atoms": "Si2–H12", "group": "H", "length_ang": 1.49, "bond_order": 0.91, "charge": -0.15, "angle_from_the_leaving_atom": 127}], "other_changing_bonds": [{"atoms": "O5–H26", "length_ang": 1.199, "bond_order": 0.43}, {"atoms": "O7–H23", "length_ang": 1.054, "bond_order": 0.61}, {"atoms": "O7–H24", "length_ang": 1.582, "bond_order": 0.16}, {"atoms": "O8–H26", "length_ang": 1.216, "bond_order": 0.41}], "other_imaginary_modes_counted_as_real_per_cm": ["22i"]}, {"point": "the products' complex", "molecules": "Ge₂SiH₈O + SiH₄ + 3 H₂O", "free_energy_at_25_C_kJ_per_mol": {"ωB97M-V": -39.0, "PBE0-D3(BJ)": -19.1, "r²SCAN-D4": -31.1, "LC-ωPBE-D3(BJ)": -28.7, "ωB97M-V in C-PCM": -32.9}, "energy_without_thermal_terms_by_ωB97M-V_kJ_per_mol": -75.4, "centre": "Si2", "centre's_charge": 0.76, "centre's_neighbours": [{"atoms": "Si2–Si4", "group": "SiH₄, which leaves", "length_ang": 4.63, "bond_order": 0, "charge": 0.56}, {"atoms": "Si2–Ge1", "group": "GeH₃", "length_ang": 2.395, "bond_order": 0.96, "charge": 0.19}, {"atoms": "Si2–Ge3", "group": "GeH₃", "length_ang": 2.395, "bond_order": 0.96, "charge": 0.19}, {"atoms": "Si2–O7", "group": "OH", "length_ang": 1.667, "bond_order": 0.75, "charge": -0.9, "hydrogen_bonds_accepted": 1}, {"atoms": "Si2–H12", "group": "H", "length_ang": 1.491, "bond_order": 0.91, "charge": -0.15}]}], "barrier": {"at_25_C_kJ_per_mol": {"ωB97M-V": 148.3, "PBE0-D3(BJ)": 144.0, "r²SCAN-D4": 144.0, "LC-ωPBE-D3(BJ)": 161.0, "ωB97M-V in C-PCM": 159.9}, "range_over_the_methods_kJ_per_mol": 17.0, "that_range_as_percent_of_ωB97M-V's_barrier": 11, "by_ωB97M-V_it_runs": "from the separate reactants to saddle 1", "its_parts_by_ωB97M-V_kJ_per_mol": {"energy_in_a_vacuum": 178.4, "the_continuum": -71.2, "zero_point_energy": -1.2, "thermal_enthalpy": 0.9, "minus_T_times_entropy": 41.4}, "the_same_rise_by_the_structures'_B3LYP-D4_kJ_per_mol": 162.0}, "rates": [{"celsius": 25, "barrier_by_ωB97M-V_kJ_per_mol": 148.3, "log10_of_the_rate_per_second_in_pure_water": {"ωB97M-V": -13.2, "PBE0-D3(BJ)": -12.4, "r²SCAN-D4": -12.4, "LC-ωPBE-D3(BJ)": -15.4, "ωB97M-V in C-PCM": -15.2}}, {"celsius": 80, "barrier_by_ωB97M-V_kJ_per_mol": 156.7, "log10_of_the_rate_per_second_in_pure_water": {"ωB97M-V": -10.3, "PBE0-D3(BJ)": -9.7, "r²SCAN-D4": -9.7, "LC-ωPBE-D3(BJ)": -12.2, "ωB97M-V in C-PCM": -12.0}}, {"celsius": 160, "barrier_by_ωB97M-V_kJ_per_mol": 169.1, "log10_of_the_rate_per_second_in_pure_water": {"ωB97M-V": -7.4, "PBE0-D3(BJ)": -6.9, "r²SCAN-D4": -6.9, "LC-ωPBE-D3(BJ)": -9.0, "ωB97M-V in C-PCM": -8.8}}], "net_reaction": {"about": "That bond's reaction with the neutral reagent, between separate molecules in the continuum with no explicit water, each at 1 mol/L but for water, which is pure. Against eight measured equilibria, ωB97M-V's net reactions are 28 kJ/mol (109%) too favourable for the four in which HF replaces a borate's OH, and 6 (47%) off on average for the rest.", "smiles": "O + [SiH3][SiH]([GeH3])[GeH3] >> O[SiH]([GeH3])[GeH3] + [SiH4]", "free_energy_at_25_C_kJ_per_mol": {"ωB97M-V": -63.8, "PBE0-D3(BJ)": -42.4, "r²SCAN-D4": -56.6, "LC-ωPBE-D3(BJ)": -49.0, "CCSD(T)": -57.1, "ωB97M-V in C-PCM": -68.2}, "energy_without_thermal_terms_by_ωB97M-V_kJ_per_mol": -46.5}, "other_saddles_or_held_points": {"about": "These are the structures' own B3LYP-D4 energies, with no thermal terms, above the reactants' complex. None is on the paths above.", "list": [{"between": ["the reactants' complex", "an adduct"], "is_a_saddle": true, "energy_kJ_per_mol": 97.7, "changing_bonds_ang": ["Si–O 1.86", "O–H 1.17", "O–H 1.26", "O–H 1.02", "O–H 1.57"]}, {"between": ["intermediate 1", "an adduct"], "is_a_saddle": true, "energy_kJ_per_mol": 138.7, "changing_bonds_ang": ["Si–Si 2.98"]}, {"between": ["intermediate 1", "an intermediate with the bond broken and a new group on the centre"], "is_a_saddle": true, "energy_kJ_per_mol": 150.0, "changing_bonds_ang": ["O–H 1.17", "O–H 1.24"]}, {"between": ["the reactants' complex", "an intermediate with the bond broken and a new group on the centre"], "is_a_saddle": true, "energy_kJ_per_mol": 150.6, "changing_bonds_ang": ["Si–Si 3.13"]}]}, "starts_in_the_search": 8206, "series": ["SiH–SiH₃, with SiH₃ or GeH₃ on the centre, in which what changes is the number of GeH₃ groups on the centre", "SiH(GeH₃)₂–SiH₃ with each etchant"], "structures_ang": {"the separate cluster": ["Si -1.937 -0.608 0.933", "Si -0.317 0.484 -0.358", "Ge 1.332 1.467 1.070", "Ge 0.727 -1.076 -1.842", "H -2.601 0.336 1.872", "H -1.293 -1.685 1.732", "H -2.983 -1.226 0.074", "H -0.971 1.559 -1.157", "H 0.694 2.475 2.049", "H 2.033 0.369 1.898", "H 2.407 2.207 0.246", "H 1.813 -0.384 -2.692", "H 1.397 -2.203 -1.029", "H -0.302 -1.716 -2.797"], "the reactants' complex": ["Ge -2.011 -1.120 -1.342", "Si 0.104 -1.324 -0.246", "Ge -0.236 -1.378 2.123", "Si 1.181 -3.288 -0.933", "O -1.389 2.195 0.939", "O 2.097 2.473 -0.747", "O 1.210 2.156 1.846", "O -0.500 2.401 -1.647", "H -2.845 0.022 -0.728", "H -2.809 -2.432 -1.181", "H -1.843 -0.845 -2.851", "H 0.957 -0.156 -0.590", "H -1.375 -0.425 2.544", "H 1.045 -0.956 2.876", "H -0.615 -2.803 2.579", "H 0.331 -4.465 -0.610", "H 2.488 -3.454 -0.242", "H 1.430 -3.281 -2.400", "H -1.818 1.344 1.118", "H -0.919 2.335 -0.752", "H 1.197 2.455 -1.160", "H 2.532 1.670 -1.070", "H 1.485 1.293 2.190", "H 1.622 2.222 0.949", "H -0.823 3.236 -2.019", "H -0.495 2.124 1.356"], "saddle 1": ["Ge 1.923 -1.818 -2.131", "Si 0.431 -0.608 -0.713", "Ge 0.099 1.667 -1.356", "Si 3.063 0.608 0.305", "O 0.328 -1.028 0.945", "O -1.987 2.054 2.081", "O -1.887 -0.519 2.129", "O -3.527 -1.409 0.351", "H 2.887 -2.704 -1.310", "H 2.785 -0.859 -2.980", "H 1.178 -2.760 -3.117", "H -0.913 -1.229 -1.031", "H -0.153 2.564 -0.117", "H -1.123 1.872 -2.294", "H 1.335 2.252 -2.074", "H 4.077 -0.037 1.237", "H 3.964 0.858 -0.887", "H 3.056 2.008 0.896", "H 1.129 -0.703 1.405", "H -0.975 -0.741 1.711", "H -2.873 2.401 1.889", "H -1.436 2.343 1.331", "H -2.583 -0.883 1.473", "H -1.963 0.503 2.122", "H -2.941 -1.547 -0.415", "H -3.895 -2.286 0.547"], "intermediate 1": ["Ge 1.516 -1.261 -0.988", "Si -0.742 -0.644 -1.501", "Ge -0.817 1.061 -3.172", "Si -1.587 -2.365 2.063", "O 1.209 -0.023 2.667", "O 1.282 2.997 -0.243", "O -1.513 -0.064 -0.128", "O -0.238 1.627 1.326", "H 1.573 -2.371 0.084", "H 2.250 -1.775 -2.247", "H 2.301 -0.046 -0.447", "H -1.472 -1.842 -1.998", "H -2.254 1.580 -3.387", "H 0.065 2.271 -2.793", "H -0.290 0.510 -4.514", "H -0.384 -2.226 3.003", "H -1.335 -3.809 1.658", "H -2.634 -2.616 3.138", "H 0.651 -0.820 2.774", "H 1.950 -0.314 2.110", "H 1.024 2.790 -1.159", "H 1.154 3.956 -0.159", "H -1.647 -0.814 0.603", "H -0.791 1.009 0.720", "H 0.361 2.190 0.718", "H 0.366 1.000 1.872"], "saddle 2": ["Ge 2.302 1.193 -1.068", "Si 0.030 0.920 -1.775", "Ge -0.284 -1.303 -2.611", "Si -2.752 -1.205 0.459", "O 1.131 0.481 2.726", "O 0.763 -1.688 1.337", "O -0.997 1.263 -0.503", "O -0.051 2.307 1.678", "H 2.742 0.039 -0.143", "H 3.250 1.205 -2.288", "H 2.505 2.517 -0.297", "H -0.242 1.884 -2.878", "H -1.706 -1.549 -3.155", "H 0.709 -1.527 -3.777", "H 0.015 -2.368 -1.537", "H -3.790 -1.108 1.566", "H -1.904 -2.312 1.090", "H -3.528 -2.087 -0.505", "H 0.975 -0.368 2.188", "H 0.776 0.321 3.617", "H 1.177 -1.592 0.464", "H -0.187 -1.829 1.150", "H -1.627 0.478 -0.189", "H -0.441 1.944 0.813", "H 0.593 2.989 1.423", "H 0.544 1.393 2.216"], "the products' complex": ["Ge -1.418 1.817 2.042", "Si -1.752 -0.433 1.294", "Ge -2.761 -0.518 -0.876", "Si 0.945 1.426 -1.978", "O 3.012 -1.111 -0.615", "O 2.134 -0.007 1.760", "O -0.293 -1.239 1.308", "O 0.619 -2.400 -0.893", "H -2.771 2.448 2.439", "H -0.496 1.852 3.281", "H -0.782 2.705 0.954", "H -2.668 -1.103 2.261", "H -2.875 -1.972 -1.384", "H -1.951 0.282 -1.916", "H -4.182 0.083 -0.820", "H 2.316 1.995 -1.979", "H -0.017 2.480 -2.386", "H 0.877 0.301 -2.942", "H 2.799 -0.678 0.248", "H 3.755 -1.703 -0.426", "H 1.229 -0.391 1.679", "H 2.003 0.950 1.679", "H 0.606 0.947 -0.623", "H 0.161 -2.058 -1.676", "H 1.512 -1.969 -0.902", "H -0.002 -1.706 0.470"]}, "run_times": ["search by a learned potential (OrbMol-v2) plus a model of solvation (26 atoms): 524 s on 32 vCPUs (AMD EPYC).", "convergence of saddles, with the descents to their ends, by B3LYP-D4 in C-PCM water, in PySCF, 8 runs (26 atoms): 477 to 2,609 s each on 8 vCPUs (AMD EPYC, Intel Xeon).", "relaxation of the lowest candidates by B3LYP-D4 in C-PCM water, in PySCF, 3 runs (26 atoms): 414 to 525 s each on 8 vCPUs (AMD EPYC, Intel Xeon).", "vibrations by B3LYP-D4 in C-PCM water, in PySCF, 6 runs (14 to 26 atoms): 206 to 1,136 s each on 16 vCPUs (AMD EPYC, Intel Xeon).", "def2-TZVPD single points in PySCF, in four functionals in SMD water, and in ωB97M-V also in C-PCM and a vacuum, 16 runs (3 to 26 atoms): 18 to 1,337 s each on 4 vCPUs (AMD EPYC, Intel Xeon).", "search by a learned potential (OrbMol-v2) plus a model of solvation, 3 runs (12 to 14 atoms): 19 to 287 s each on 16 vCPUs (AMD EPYC).", "relaxation of the lowest candidates by B3LYP-D4 in C-PCM water, in PySCF, 5 runs (3 to 14 atoms): 15 to 133 s each on 4 vCPUs (AMD EPYC).", "vibrations by B3LYP-D4 in C-PCM water, in PySCF, 4 runs (3 to 12 atoms): 7 to 295 s each on 4 vCPUs (AMD EPYC, Intel Xeon).", "search by a learned potential (OrbMol-v2) plus a model of solvation, 2 runs (3 to 5 atoms): 10 to 16 s each on 4 vCPUs (AMD EPYC)."]}